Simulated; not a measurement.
{"formula": "CeNiC2", "space_group": "Amm2", "property": "the elastic constants, and the bulk, shear and Young's moduli", "method": {"name": "small strains, starting from the crystal as relaxed in LAK", "program": "VASP 6.6.1", "run_in": "LAK", "as_run": ["VASP strained the relaxed crystal, in LAK."], "in_general": "The cell is strained slightly along each independent direction, its atoms are relaxed, and the elastic constants are read from the stresses, in the ground state's own method and magnetic order. The moduli are Hill's means for a dense polycrystal at 0 K. They say how a perfect crystal gives at first, and nothing of when it yields or breaks. Our DFT code, VASP or ABINIT gives the forces and stresses, and our own scripts fit the constants to them. Outside our DFT code they also relax the atoms, and they correct VASP's stress for its cutoff."}, "notes": ["VASP strained the relaxed crystal, in LAK."], "values": {"bulk_modulus_in_GPa": null, "shear_modulus_in_GPa": null, "Young's_modulus_in_GPa": null}, "structure": {"cell": {"a": 3.937, "b": 4.55, "c": 6.178}, "sites": [["Ce", "2a", 0, 0, 0], ["Ni", "2b", 0.5, 0, 0.3923], ["C", "4e", 0.5, 0.1503, 0.6998]], "relaxed_in": "LAK", "starting_structure": "a calculated one from the Materials Project"}, "notes_on_the_results": {"notes": ["Stiffness: no result. A strained cell's calculation didn't finish."]}, "run_times": {"this_calculation": ["The learned potential PET-OMat, finite-difference Hessian to precondition DFT's relaxation, 3 runs (8 atoms): 12 to 13 s each on 4 vCPUs (AMD EPYC), summing to 38 s.", "VASP, LAK relaxation in a fixed cell for the elastic constants, unfinished (8 atoms, 15×15×15 k-mesh, spin-polarised): 5.0 h on 32 vCPUs (Intel Xeon).", "Together these used 160 vCPU-hours."]}}